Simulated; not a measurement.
{"formula": "C17H16O4", "space_group": "P1", "property": "Bader charges", "method": {"name": "r²SCAN+rVV10, with Bader's analysis of the density", "program": "our DFT code", "known_error": "In our tests on over 100 crystals, our DFT code's and VASP's mean charges of an element differed by 0.01 e in the median, and by about 0.3 e at most, in perchlorates, where our DFT code's match a calculation with all the electrons."}, "notes": ["Sites are numbered by element in the order of the structure's list, and are given only where an element's atoms differ by 0.05 e or more.", "A Bader charge is not an oxidation state: in a salt it's usually smaller, and in an alloy it also counts how the atoms share the space.", "Our own script averages the atoms' charges, and gives any maximum of the density on a bond between two like atoms of a non-metal or metalloid to those atoms.", "The remaining notes are on the crystal's structure and ground state.", "In a crystal of molecules, the gap in r²SCAN+rVV10 was typically 35 to 45% narrower than by G₀W₀ in our tests."], "values": {"mean_charges_e": {"C": 0.22, "H": 0.06, "O": -1.15}, "charges_of_unlike_sites_e": {"C1": -0.01, "C2": 0.51, "C3": 0.49, "C4": -0.02, "C5": 0.0, "C6": 0.43, "C7": 0.03, "C8": 0.47, "C9": -0.01, "C10": 0.47, "C11": 0.5, "C12": -0.02, "C13": 0.43, "C14": -0.03, "C15": 0.46, "C16": -0.02, "C17": -0.02, "H1": 0.05, "H2": 0.06, "H3": 0.08, "H4": 0.06, "H5": 0.06, "H6": 0.06, "H7": 0.05, "H8": 0.07, "H9": 0.03, "H10": 0.05, "H11": 0.03, "H12": 0.06, "H13": 0.06, "H14": 0.05, "H15": 0.07, "H16": 0.08, "O1": -1.11, "O2": -1.16, "O3": -1.16, "O4": -1.17}, "mean_basin_volumes_Å3": {"C": 9.3, "H": 6.4, "O": 14.4}}, "structure": {"cell": {"a": 4.574, "b": 8.067, "c": 9.06, "alpha": 92.71, "beta": 94.5, "gamma": 104.85}, "sites": [["C", "1a", 0, 0, 0], ["C", "1a", -0.0127, 0.3733, 0.5214], ["C", "1a", 0.0762, 0.378, 0.221], ["C", "1a", 0.1124, 0.2523, 0.4539], ["C", "1a", 0.1553, 0.2516, 0.3035], ["C", "1a", 0.268, 0.1108, 0.2319], ["C", "1a", 0.2891, 0.1264, 0.0635], ["C", "1a", 0.3241, 0.3084, 0.0185], ["C", "1a", 0.4668, 0.7444, 0.9421], ["C", "1a", 0.5608, 0.8909, 0.5709], ["C", "1a", 0.5926, 0.8403, 0.8272], ["C", "1a", 0.6046, 0.7756, 0.0867], ["C", "1a", 0.7974, 0.4747, 0.7344], ["C", "1a", 0.8618, 0.9713, 0.8559], ["C", "1a", 0.8749, 0.9033, 0.1127], ["C", "1a", 0.9116, 0.5, 0.438], ["C", "1a", 0.9609, 0.5026, 0.289], ["H", "1a", 0.1718, 0.1548, 0.5198], ["H", "1a", 0.296, 0.3103, 0.8981], ["H", "1a", 0.2554, 0.6462, 0.9184], ["H", "1a", 0.4051, 0.8395, 0.4725], ["H", "1a", 0.4857, 0.0856, 0.0293], ["H", "1a", 0.4801, 0.1011, 0.2907], ["H", "1a", 0.5483, 0.3899, 0.06], ["H", "1a", 0.4994, 0.7036, 0.1753], ["H", "1a", 0.5817, 0.0286, 0.5907], ["H", "1a", 0.564, 0.4512, 0.6837], ["H", "1a", 0.786, 0.8734, 0.5539], ["H", "1a", 0.7983, 0.4489, 0.851], ["H", "1a", 0.8149, 0.5959, 0.4873], ["H", "1a", 0.9192, 0.6083, 0.7239], ["H", "1a", 0.96, 0.0499, 0.7695], ["H", "1a", 0.9094, 0.6016, 0.223], ["O", "1a", 0.0446, 0.9463, 0.2468], ["O", "1a", 0.098, 0.3839, 0.0716], ["O", "1a", 0.4354, 0.7976, 0.6902], ["O", "1a", 0.9486, 0.3597, 0.6682]], "relaxed_in": "r²SCAN+rVV10", "starting_structure": "a measured one from the Crystallography Open Database"}, "ground_state": {"method": "r²SCAN+rVV10", "program": "our DFT code", "energy_above_hull_meV_per_atom": 229, "magnetic_order": "none"}, "notes_on_the_results": {"notes": ["The remaining notes are on the crystal's structure and ground state.", "Its volume ends 7% smaller than in the measured structure from which it began. The calculation leaves out thermal and zero-point expansion."]}, "run_times": {"this_property": ["Our DFT code, r²SCAN+rVV10 single point with Bader charges (37 atoms, 128 k-points): 38 s on 16 vCPUs (AMD EPYC)."]}}